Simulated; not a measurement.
{"formula": "MnIrSn", "space_group": "F-43m", "property": "relaxed structure and ground state", "method": {"name": "AM05", "program": "VASP 6.6.1", "in_general": "The crystal is relaxed with density functional theory in VASP, a plane-wave PAW code, using AM05, a GGA functional, with spin. DFT starts from a learned potential's guess (PET-MAD or PET-OMat) where that lies near the starting structure, and from the starting structure too where the guess goes far. A few collinear magnetic orders are tried wherever a moment survives, and the relaxation keeps the starting symmetry unless such an order lowers it. All this is at 0 K, for perfectly ordered crystals, without zero-point energy, spin–orbit coupling, a Hubbard U or long-range dispersion forces. VASP gives the energies, forces and stresses, and our own optimiser moves the atoms and the cell, with the stress corrected for the finite cutoff."}, "caution": "Some of these results are doubtful; see the notes after them.", "structure": {"cell": {"a": 6.052}, "sites": [["Mn", "4a", 0, 0, 0], ["Ir", "4c", 0.25, 0.25, 0.25], ["Sn", "4b", 0.5, 0.5, 0.5]], "relaxed_in": "AM05", "starting_structure": "a calculated one from the Open Quantum Materials Database", "before_relaxation": {"space_group": "F-43m", "cell": {"a": 6.149}, "sites": [["Mn", "4a", 0, 0, 0], ["Ir", "4c", 0.25, 0.25, 0.25], ["Sn", "4b", 0.5, 0.5, 0.5]]}}, "values": {"volume_Å3_per_atom": 18.47, "density_g_per_cm3": 10.96, "formation_energy_eV_per_atom": -0.016, "band_gap_eV": 0.0, "magnetic_order": "antiferromagnetic", "net_spin_moment_μB_per_formula_unit": 0.0, "largest_atomic_spin_moment_μB": 3.36}, "notes_on_the_results": {"notes": ["Relaxed MnIrSn: space group F-43m, 3 atoms in the primitive cell, 18.47 Å³ per atom, 10.96 g/cm³", "Neighbours: Mn has 4 Ir at 2.62 Å and 6 Sn at 3.03 Å. Ir has 4 Sn at 2.62 Å and 4 Mn at 2.62 Å. Sn has 4 Ir at 2.62 Å and 6 Mn at 3.03 Å.", "Formation energy: −0.016 eV per atom, from fcc Mn (space group Fm-3m, not its usual form), fcc Ir (space group Fm-3m) and grey Sn (space group Fd-3m).", "Magnetism: antiferromagnetic, with no net moment. Spins are opposed in half of the Mn–Mn pairs at 4.28 Å and in all at 6.05 Å. The spins form alternating (111) layers, 3.5 Å apart. The moments within atomic spheres, whose radii are about 0.4 of each atom's shortest bond and so grow with it, are Mn ±3.36, Ir ±0.04 μB.", "This is the lowest state found from six collinear starts. On the structure relaxed from parallel spins, rougher runs with fewer k-points give the states these energies in meV per Mn, by the share of Mn–Mn pairs that are opposed: 2/3 at 4.29 Å and none at 6.07 Å, −162; this order (half at 4.29 Å and all at 6.07 Å), −156; 2/3 at 4.29 Å and 1/3 at 6.07 Å, −155; 7/12 at 4.29 Å and half at 6.07 Å, −138; parallel, 0. With each relaxed and with the full k-points, this state lies 167 meV per Mn below parallel spins. The order that is lowest in the list ends 7.4 meV per Mn above this one. The list leaves out further states, from −102 up.", "This order shifts atoms by up to 0.04 Å, which is averaged out in the structure above.", "Band gap (AM05): none, so it is a metal. The density of states at the Fermi level, averaged over about 0.1 eV, is 0.57 per eV per atom."]}, "run_times": {"this_calculation": ["The learned potential PET-OMat, first guess at the structure, which DFT may not use (3 atoms): 10 s on 4 vCPUs (AMD EPYC).", "VASP, AM05 single point, 12 runs (spin-polarised): from 15 s (3 atoms, 432 k-points, light settings) to 4.1 min (12 atoms, 128 k-points, light settings) on 16 vCPUs, summing to 18 min.", "The learned potential PET-OMat, finite-difference Hessian to precondition DFT's relaxation, 4 runs: from 9 s to 13 s (both of those: 6 atoms) on 4 vCPUs (AMD EPYC), summing to 44 s.", "VASP, AM05 relaxation, 4 runs (spin-polarised): from 74 s (3 atoms, 7×7×7 k-mesh, 3 steps) to 4.8 min (6 atoms, 196 k-points, 5 steps) on 16 vCPUs, summing to 11 min.", "VASP, AM05 single point with band energies (6 atoms, 500 k-points, bands at 98 k-points, spin-polarised): 3.5 min on 16 vCPUs (Intel Xeon).", "Together these used 8.8 vCPU-hours."]}}